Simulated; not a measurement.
{"formula": "CaMg2Bi2", "space_group": "P-3m1", "property": "infrared spectrum", "method": {"name": "r²SCAN+rVV10, from the harmonic vibrations at Γ and the Born charges, with the response to a field in r²SCAN", "program": "dft", "known_error": "In our tests of r²SCAN on 200 measured infrared and Raman lines of 41 crystals, half of the frequencies were within 1.6% and nine in ten within 7%, soft ones worst, but no intensity was compared with a measurement."}, "notes": ["By symmetry, the optical modes are 2A1g + 2Eg, seen in Raman spectra alone; and 2A2u + 2Eu, seen in infrared spectra alone.", "The lines are at their harmonic, transverse frequencies. Stability away from Γ wasn't calculated. Intensities are areas, averaged over directions and for a mole of the formula as it's written. A relative one has the largest as 100, and is null where symmetry forbids the line. Brackets give the direction of the field that is absorbed. Only the main shares of the kinetic energy are given. A line with no motion named may still stretch bonds.", "The remaining notes are on the crystal's structure and ground state.", "The ground state's two gaps alone don't show whether spin–orbit coupling has inverted the bands.", "Without spin–orbit coupling, the gap in r²SCAN+rVV10 of a compound of Pb, Bi or Po can be far wider than the real one, as it is in PbTe and Bi₂Te₃.", "With spin–orbit coupling a gap in r²SCAN+rVV10 is usually too narrow, unless the bands are inverted, so it needn't be nearer the real one than the gap without."], "caution": "Some of these results are doubtful; see the notes after them.", "values": {"infrared_active_lines": 4, "strongest_line_cm-1": 205, "its_intensity_km_per_mol": 654, "total_intensity_km_per_mol": 1441, "highest_polar_longitudinal_frequency_cm-1": 248, "lines": [{"frequency_cm-1": 60, "symmetry": "Eg", "relative_intensity": null, "raman_active": true, "kinetic_energy": "Bi 94%"}, {"frequency_cm-1": 88, "symmetry": "A1g", "relative_intensity": null, "raman_active": true, "kinetic_energy": "Bi 99%"}, {"frequency_cm-1": 136, "symmetry": "Eu (⊥ c)", "relative_intensity": 46, "raman_active": false, "kinetic_energy": "Ca 92%"}, {"frequency_cm-1": 148, "symmetry": "A2u (∥ c)", "relative_intensity": 64, "raman_active": false, "kinetic_energy": "Ca 72%"}, {"frequency_cm-1": 205, "symmetry": "Eu (⊥ c)", "relative_intensity": 100, "raman_active": false, "kinetic_energy": "Mg 89%", "motion": "stretches Mg–Bi"}, {"frequency_cm-1": 211, "symmetry": "A1g", "relative_intensity": null, "raman_active": true, "kinetic_energy": "Mg 99%", "motion": "stretches Mg–Bi"}, {"frequency_cm-1": 225, "symmetry": "Eg", "relative_intensity": null, "raman_active": true, "kinetic_energy": "Mg 94%", "motion": "stretches Mg–Bi"}, {"frequency_cm-1": 242, "symmetry": "A2u (∥ c)", "relative_intensity": 10, "raman_active": false, "kinetic_energy": "Mg 77%, Ca 20%", "motion": "stretches Mg–Bi"}]}, "structure": {"cell": {"a": 4.735, "c": 7.652}, "sites": [["Ca", "1a", 0, 0, 0], ["Mg", "2d", "1/3", "2/3", 0.3715], ["Bi", "2d", "1/3", "2/3", 0.7591]], "relaxed_in": "r²SCAN+rVV10", "starting_structure": "a measured one from the Crystallography Open Database"}, "ground_state": {"method": "r²SCAN+rVV10", "program": "dft", "energy_above_hull_meV_per_atom": 0, "magnetic_order": "none"}, "notes_on_the_results": {"notes": ["The Born charges, as means over directions and each element's atoms, are 2.53 for Ca, 1.73 for Mg and −2.99 for Bi.", "Spin–orbit coupling more than halves the gap in r²SCAN+rVV10, so these values, which leave it out, may be far off."]}, "run_times": {"this_property": ["r²SCAN+rVV10 finite-difference Γ-point phonons with their ground state (5 atoms, 196 k-points): 58 s on 16 vCPUs (AMD EPYC).", "r²SCAN DFPT permittivity and Born charges with their ground state (5 atoms, 196 k-points, 1,568-point k-mesh for the field's response in a reduced basis): 2.4 min on 16 vCPUs (AMD EPYC).", "Together these used 54 vCPU-minutes."]}}